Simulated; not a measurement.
{"formula": "Sn3GeO8", "space_group": "Immm", "property": "lattice thermal conductivity", "of": {"temperature_K": 300}, "method": {"name": "the phonons' Boltzmann equation with three-phonon, four-phonon and isotope scattering, and wave-like tunnelling between branches, on forces from r²SCAN", "program": "The DFT code, phono3py 4.13 and FourPhonon 1.3, with our own scripts for the force constants", "known_error": "In our test of r²SCAN near 300 K on 44 crystals that are bonded in three dimensions, it lay typically 13% above single crystals' measured values and 50% above polycrystals', and one in ten was off by a factor of 2."}, "notes": ["The conductivity is the ordered model's. Scattering by disorder is left out, so the disordered alloy's may be several times lower, above all where it mixes unlike masses.", "The conductivity is a mean over directions, for the perfect lattice as it is at 0 K, whether or not that survives to this temperature.", "The force constants were fitted to the forces in 118 randomly displaced supercells, with Born charges found by perturbation theory with r²SCAN.", "The strongest bonds set the cubic forces' share, which says little of a loosely held atom.", "The carriers' medians are weighted by the heat that each mode carries, and that of the free path needn't be the product of the other two. These medians follow whichever modes still carry the heat, so more scattering can raise them.", "Branches are counted from the lowest at each wavevector.", "The phonons' mesh has 686 wavevectors, and a listed mode's share of the heat is that of all its equivalent wavevectors together. The modes nearest Γ also stand for the longer waves that the mesh misses, so their shares, and those of the lowest frequencies, depend on the mesh.", "Tunnelling between branches is in the conductivity, and is left out of the shares of the heat and of the medians. Tunnelling isn't calculated again for any figure in grains, with one isotope or without four-phonon scattering.", "The grains' walls are taken to scatter every phonon.", "Wavevectors q are in the reciprocal axes of the conventional cell.", "The values leave out spin–orbit coupling.", "The remaining notes are on the crystal's structure and ground state.", "The gap of an oxide of Zn, Cd, In or tetravalent Sn in r²SCAN is often half the real one."], "values": {"conductivity_W_per_m_K": 27, "conductivity_by_axis_W_per_m_K": {"a": 34, "b": 22, "c": 23}, "isotopically_pure_conductivity_W_per_m_K": 28, "conductivity_in_100_nm_grains_W_per_m_K": 15, "lattice_thermal_diffusivity_mm2_per_s": 10, "isochoric_heat_capacity_MJ_per_m3_K": 2.66, "heat_carriers": {"median_free_path_nm": 65, "median_speed_km_per_s": 3.7, "median_lifetime_ps": 16, "percent_of_heat_capacity_that_carries_half_the_heat": 1.7}, "frequency_below_which_heat_is_carried_cm-1": {"50%": 94, "90%": 225}, "percent_of_heat_by_frequency_cm-1": {"0 to 50": 16, "50 to 100": 37, "100 to 150": 22, "150 to 200": 12, "200 to 250": 5, "250 to 300": 3, "over 300": 5}, "percent_of_heat_by_branch": {"1": 27, "2": 22, "3": 18, "4": 4, "5": 8, "6": 4, "7 to 36": 17}, "modes_that_carry_the_most_heat": [{"branch": 3, "at": "q = (1/7, 0, 0)", "equivalent_wavevectors": 2, "frequency_cm-1": 63, "speed_km_per_s": 8.2, "lifetime_ps": 120, "percent_of_heat": 5.0}, {"branch": 3, "at": "q = (1/7, 1/7, 1/7)", "equivalent_wavevectors": 8, "frequency_cm-1": 90, "speed_km_per_s": 7.1, "lifetime_ps": 24, "percent_of_heat": 2.2}, {"branch": 3, "at": "q = (1/7, 0, 1/7)", "equivalent_wavevectors": 4, "frequency_cm-1": 78, "speed_km_per_s": 7.3, "lifetime_ps": 33, "percent_of_heat": 1.8}, {"branch": 2, "at": "q = (1/7, 0, 0)", "equivalent_wavevectors": 2, "frequency_cm-1": 32, "speed_km_per_s": 4.1, "lifetime_ps": 160, "percent_of_heat": 1.8}, {"branch": 2, "at": "q = (0, 1/7, 0)", "equivalent_wavevectors": 2, "frequency_cm-1": 30, "speed_km_per_s": 4.1, "lifetime_ps": 160, "percent_of_heat": 1.6}, {"branch": 3, "at": "q = (1/7, 1/7, 0)", "equivalent_wavevectors": 4, "frequency_cm-1": 83, "speed_km_per_s": 7.6, "lifetime_ps": 24, "percent_of_heat": 1.5}, {"branch": 1, "at": "q = (1/7, 0, 1/7)", "equivalent_wavevectors": 4, "frequency_cm-1": 36, "speed_km_per_s": 3.7, "lifetime_ps": 96, "percent_of_heat": 1.4}, {"branch": 3, "at": "q = (0, 0, 1/7)", "equivalent_wavevectors": 2, "frequency_cm-1": 57, "speed_km_per_s": 7.8, "lifetime_ps": 39, "percent_of_heat": 1.4}], "heat_capacity_weighted_anharmonic_linewidth_percent_of_frequency": 1.0, "cubic_forces_at_classical_thermal_displacements_percent_of_harmonic": 13, "four_phonon_percent_of_heat_carrying_phonons_scattering": 3, "tunnelling_percent_of_conductivity": 1}, "structure": {"cell": {"a": 6.239, "b": 6.609, "c": 6.627}, "sites": [["Sn", "2a", 0, 0, 0], ["Sn", "4f", 0.2494, 0.5, 0], ["Ge", "2b", 0, 0.5, 0.5], ["O", "4g", 0, 0.3028, 0], ["O", "4h", 0, 0.2028, 0.5], ["O", "8m", 0.2675, 0, 0.1874]], "relaxed_in": "r²SCAN", "starting_structure": "an ordered model of a disordered alloy, made by putting other elements into a structure from the Materials Project or the Crystallography Open Database and relaxing it with the learned potential PET-OMat"}, "ground_state": {"method": "r²SCAN", "program": "dft", "energy_above_hull_meV_per_atom": 35, "magnetic_order": "none"}, "notes_on_the_results": {"notes": ["The conductivity would be 3% higher without four-phonon scattering, and 2% higher in the relaxation-time approximation.", "Our own correction for the longest sound waves, which phono3py's mesh samples poorly, gives 12% of the conductivity.", "A separate calculation of its harmonic spectrum, by frozen waves, found no imaginary mode at its own wavevectors."]}, "run_times": {"this_property": ["Drawing of randomly displaced supercells: 2 s on 4 vCPUs (AMD EPYC).", "r²SCAN single point, 82 runs: from 6 s (48 atoms, 12 k-points) to 16 s (60 atoms, 16 k-points) on 16 vCPUs (AMD EPYC), summing to 13 min.", "r²SCAN single point, 40 runs: from 13 s (36 atoms, 12 k-points) to 29 s (36 atoms, 18 k-points) on 4 vCPUs, summing to 13 min.", "r²SCAN DFPT permittivity and Born charges with their ground state (12 atoms, 108 k-points, 108-point k-mesh for the density and further k-points of its own for the field's response): 31 s on 16 vCPUs (AMD EPYC).", "phono3py and FourPhonon, phonon Boltzmann transport with three-phonon scattering and randomly sampled four-phonon processes, after a fit of force constants to given forces (12 atoms, 686 three-phonon q-points): 3.4 min on 16 vCPUs (Intel Xeon).", "Together these used 5.3 vCPU-hours."]}}